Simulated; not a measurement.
{"formula": "Sr2CoNbO6", "space_group": "Fm-3m", "property": "band gap", "method": {"name": "HSE06, without phonons or spin–orbit coupling, but for the values that name the coupling", "program": "dft", "known_error": "In our tests on eight compounds of Cr, Fe, Co or Ni without moments, HSE06's gap was always wider than the measured one, by 0.5 to 2.3 eV, about as much as it lay above plain r²SCAN's."}, "notes": ["If this gap lies between the filled and the empty d levels of Co, HSE06 may overstate it, since in pyrite it sets such levels over 1 eV farther apart than GW does (Zhang and Jiang, 2021, Front. Chem. 9, 747972)."], "structure": {"cell": {"a": 7.771}, "sites": [["Sr", "8c", 0.25, 0.25, 0.25], ["Co", "4a", 0, 0, 0], ["Nb", "4b", 0.5, 0.5, 0.5], ["O", "24e", 0.2462, 0, 0]], "relaxed_in": "r²SCAN+U (U = 2.3 eV on Co)", "starting_structure": "a calculated one from the Materials Project"}, "values": {"band_gap_eV": 3.79, "gap_type": "direct", "valence_top_at": "X", "conduction_bottom_at": "X", "least_direct_gap_eV": 3.79, "band_gap_with_spin_orbit_eV": 3.76}, "ground_state": {"method": "r²SCAN+U", "program": "dft", "energy_above_hull_meV_per_atom": 0, "band_gap_eV": 2.46, "magnetic_order": "none"}, "notes_on_the_results": {"notes": ["The conduction bands are as low at Γ, to within 0.01 eV.", "The gap with spin–orbit coupling is HSE06's, less the 0.03 eV that the coupling takes from the gap in r²SCAN on this structure.", "The remaining notes are on the crystal's structure and ground state.", "The crystal's relaxation began in space group P1 with 40 atoms in the primitive cell, and ended within 0.03 Å of the higher symmetry of space group Fm-3m."]}, "run_times": {"this_property": ["HSE06 single point with band energies (10 atoms, 108 k-points, bands at 4 k-points): 25 s on 16 vCPUs (Intel Xeon).", "r²SCAN single point, 3 runs: from 12 s (10 atoms, 7×7×7 k-mesh) to 46 s (40 atoms, 84 k-points) on 16 vCPUs (Intel Xeon), summing to 79 s.", "r²SCAN single point with band energies (10 atoms, 108 k-points, bands at 261 k-points): 12 s on 16 vCPUs (Intel Xeon).", "r²SCAN single point with band energies (10 atoms, 108 k-points, bands at 28 k-points): 16 s on 4 vCPUs (Intel Xeon).", "r²SCAN+SOC single point with band energies (10 atoms, 108 k-points, with a search for the band edges over many further k-points): 17 s on 16 vCPUs (Intel Xeon).", "Together these used 37 vCPU-minutes.", "Of these, the runs added for a hybrid functional (methods run: HSE06) used 6.7 vCPU-minutes.", "Of these, the runs added for a study of the band edges with spin–orbit coupling (methods run: r²SCAN, r²SCAN+SOC) used 30 vCPU-minutes.", "A calculation may also rest on runs that weren't added for it."]}}